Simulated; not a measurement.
{"formula": "Ca5Ga6O14", "space_group": "Cmc2_1", "property": "point defect", "of": {"defect": "Ga on Ca's site", "site": ["Ca", "8b", 0.1586, 0.3999, 0.4974]}, "method": {"name": "DD-RSH-CAM supercell at one k-point, with the atoms held where r²SCAN left them after a search in PBEsol, and corrected for its size", "program": "VASP 6.6.1, with our DFT code for the band gap and the permittivities, and pydefect 0.10.1 for the correction", "known_error": "This sort of defect wasn't checked systematically, but donors' levels deeper than 0.1 eV were 0.4 eV from measured ones on average, and anion vacancies' 0.2 eV."}, "notes": ["VASP then ran DD-RSH-CAM on four of the defect's structures and on the perfect cell, with the atoms held. Those are the states that were stable in r²SCAN or might become so, and the hybrid hasn't tested any other charge. The valence-band top is the perfect cell's highest level, moved by r²SCAN's step from its k-point to the true top, and the gap of 6.8 eV is DD-RSH-CAM's by our DFT code. DD-RSH-CAM's share of exact exchange falls from 100% at short range to 31% at long range, which is the inverse of the crystal's electronic permittivity, and is half way between at 0.3 Å.", "In our tests on nine oxides of Zn, Cd or main-group metals, DD-RSH-CAM's gap was always wider than the measured one, by 0.7 eV on average. So this gap may be too wide, and levels may lie nearer one edge or both than is given.", "The remaining notes are on the crystal's structure and ground state.", "The gap in r²SCAN is typically 20 to 30% too narrow, by our tests."], "caution": "Some of these results are doubtful; see the notes after them.", "values": {"host_band_gap_eV": 6.8, "stable_charges": [1, -1], "further_charges_may_be_stable": true, "transition_levels": [{"charges": "+1/-1", "above_valence_band_eV": 5.47, "below_conduction_band_eV": 1.33}]}, "structure": {"cell": {"a": 11.49, "b": 11.269, "c": 10.473}, "sites": [["Ca", "4a", 0, 0.0268, 0], ["Ca", "8b", 0.1427, 0.316, 0.0452], ["Ca", "8b", 0.1586, 0.3999, 0.4974], ["Ga", "4a", 0, 0.1997, 0.3049], ["Ga", "4a", 0, 0.4997, 0.2799], ["Ga", "8b", 0.1437, 0.1453, 0.7371], ["Ga", "8b", 0.244, 0.097, 0.2687], ["O", "4a", 0, 0.1129, 0.6723], ["O", "4a", 0, 0.2005, 0.1314], ["O", "4a", 0, 0.3534, 0.3672], ["O", "4a", 0, 0.4884, 0.1082], ["O", "8b", 0.1253, 0.1245, 0.3794], ["O", "8b", 0.1263, 0.4342, 0.8665], ["O", "8b", 0.1608, 0.1494, 0.9096], ["O", "8b", 0.2138, 0.2781, 0.6626], ["O", "8b", 0.2346, 0.028, 0.654]], "relaxed_in": "r²SCAN", "starting_structure": "a calculated one from the Materials Project"}, "ground_state": {"method": "r²SCAN", "program": "our DFT code", "energy_above_hull_meV_per_atom": 2, "magnetic_order": "none"}, "notes_on_the_results": {"notes": ["Charges from +1 to −1 were calculated, in a supercell of 100 atoms whose images lie 11.3 Å apart. There, at one mean-value k-point, away from Γ, VASP relaxed eleven defect structures with PBEsol, and then, with r²SCAN, the best at each charge that the defect held. A relaxation stops, often at its first step in the second functional, once it is predicted to gain under 4 meV more in the first or 8 meV in the second, and that gain is counted. One that runs out of steps may have up to 50 meV left. The size correction (after Kumagai and Oba) uses a static permittivity of 7.8 to 11.8 by axis. Of three sites it is on the one that is lowest at a charge of +1, by 0.18 and 0.96 eV in PBEsol. Its other charges were started only there, and on another site its levels may differ.", "As the Fermi level rises through the gap, the defect's charge seems to go from +1 to −1. (+1/−1) lies 5.47 eV above the valence-band top and 1.33 eV below the conduction-band bottom. It takes more than one electron at once (negative U), and there the charge 0 lies 0.36 eV higher.", "Counting from the valence-band top, the study from r²SCAN's energies, in HSE06's gap of 4.9 eV, has (+1/0) at 3.93 eV; (0/−1) unsettled at 4.18 eV. That puts (+1/0) 0.98 eV below HSE06's conduction-band bottom. That study's energy at a charge of 0 isn't plain r²SCAN's, whose self-interaction tends to spread a carrier. The trapped electron's energy is taken from its orbital, as calculated in the same structure without that carrier. Not all of that study's levels are settled.", "At a charge of +1, it has 6 O at 1.97 to 2.38 Å, where Ca had 6 O at 2.30 to 2.51 Å. At a charge of −1, it has 2 O at 2.09 to 2.26 Å, where Ca had 6 O at 2.30 to 2.51 Å (of which 4 O are now 2.74 to 3.27 Å away), and lies 0.5 Å off the site.", "With self-interaction taken out, the study in r²SCAN traps an electron 0.98 eV from the conduction-band bottom, at a charge of 0. Methods can differ by half an eV or more on such a carrier, even on one structure.", "Places off the site weren't searched at a charge of +1, and so small an ion may lie lower at one. Only the nearest neighbours are listed, so longer bonds may be left out.", "The study in r²SCAN has these doubts, which the hybrid hasn't tested. A separate search, for the crystal's doping limits, found this defect lower, with a formation energy at the valence-band top of 5.68 eV at a charge of −1, though perhaps on another site. So a stable charge or a level may be missing or wrong here."]}, "run_times": {"this_property": ["Our DFT code, r²SCAN DFPT permittivity and Born charges with their ground state (50 atoms, 16 k-points, further k-points of its own for the field's response): 72 s on 16 vCPUs (AMD EPYC).", "Our DFT code, RPA@r²SCAN dielectric matrix at one q-point with its ground state (50 atoms, 1 k-point, 2,828 empty bands, 100 eV screening cutoff): 4.1 min on 16 vCPUs (Intel Xeon).", "Our DFT code, DD-RSH-CAM single point (50 atoms, 8 k-points): 7.6 min on 16 vCPUs (AMD EPYC).", "Our DFT code, DD-RSH-CAM's screened stand-in single point with band energies (50 atoms, 8 k-points, bands at 1 k-point): 7.3 min on 16 vCPUs (AMD EPYC).", "Our DFT code, r²SCAN single point (50 atoms, 16 k-points): 30 s on 4 vCPUs (AMD EPYC).", "Our DFT code, HSE06 single point with band energies (50 atoms, 8 k-points, bands at 1 k-point): 5.7 min on 16 vCPUs (AMD EPYC).", "Our DFT code, r²SCAN single point with band energies (50 atoms, 32 k-points, bands at 4 k-points): 14 s on 16 vCPUs (AMD EPYC).", "Our DFT code, r²SCAN DFPT Γ-point phonons, permittivity and Born charges with their ground state (50 atoms, 16 k-points, further k-points of its own for the field's response): 5.0 min on 16 vCPUs (AMD EPYC).", "pydefect, finite-size charge corrections, 20 runs: 2 to 3 s each on 4 vCPUs, summing to 46 s.", "Its runs, timed or not, include those on the perfect crystal, and the semilocal search for the defect's structures."]}}